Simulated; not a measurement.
{"formula": "Sr2CoO4", "space_group": "P2_1/c", "property": "band gap", "method": {"name": "HSE06, without phonons or spin–orbit coupling", "program": "dft", "known_error": "In our tests on 44 magnetic insulators of 3d metals, HSE06 missed the measured gap, mostly an edge of absorption, by 0.7 eV on average, and was usually too wide."}, "notes": ["Whether the gap is direct is judged in the zone of the magnetic cell, which is twice as large as the crystal's primitive cell and folds its bands.", "Excitations within a partly filled d shell can absorb light far below this gap.", "The remaining notes are on the crystal's structure and ground state.", "r²SCAN+U can choose the wrong magnetic order, or give one to a crystal that really has none."], "structure": {"cell": {"a": 5.854, "b": 7.226, "c": 11.05, "beta": 116.76}, "sites": [["Sr", "4e", 0.0202, 0.0016, 0.3041], ["Sr", "4e", 0.3008, 0.648, 0.5716], ["Co", "4e", 0.3475, 0.2187, 0.5828], ["O", "4e", 0.1378, 0.1635, 0.1371], ["O", "4e", 0.2667, 0.171, 0.9216], ["O", "4e", 0.271, 0.5185, 0.0626], ["O", "4e", 0.321, 0.7469, 0.305]], "relaxed_in": "r²SCAN+U (U = 2.3 eV on Co)", "starting_structure": "a guess, made by putting other elements into another crystal's structure, and relaxing or resizing it with learned potentials"}, "values": {"band_gap_eV": 3.03, "gap_type": "direct", "least_direct_gap_eV": 3.03, "sizes_of_the_largest_moments_within_atomic_spheres_μB": {"Co": 3.04, "O": 0.42}}, "ground_state": {"method": "r²SCAN+U", "program": "dft", "energy_above_hull_meV_per_atom": 0, "band_gap_eV": 1.84, "magnetic_order": "antiferromagnetic"}, "run_times": {"this_property": ["HSE06 single point with band energies (56 atoms, 8 k-points, bands at 5 k-points, spin-polarised): 3.8 min on 32 vCPUs (Intel Xeon)."]}}